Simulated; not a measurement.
{"formula": "LaNi2Si", "space_group": "P6_3/mmc", "property": "electric field gradients and quadrupole couplings", "method": {"name": "r²SCAN", "program": "our DFT code", "known_error": "In our tests on 74 crystals, 83 quadrupole couplings of various elements lay typically 10% from the measured ones, and within 25% four times in five, though small ones can be far off."}, "notes": ["The gradients are for atoms at rest. Vzz is the tensor's principal value of largest size. A coupling is the size of eQVzz/h, for the isotope's tabulated quadrupole moment Q (Stone, IAEA, INDC(NDS)-0833, 2021).", "The gradient at Ni is less sure than the known error says. In our repeats of gradients over 0.3 × 10²¹ V/m² that passed our other checks, our DFT code's and VASP's sizes differed by over a quarter at 17 of 48 sites of Ni and 12 of 44 of Ir, against 4% of all others."], "caution": "Some of these results are doubtful; see the notes after them.", "values": {"sites": {"La": {"Vzz_1e21_V_per_m2": -17.6, "asymmetry": 0.0, "Vzz_axis": "along c (towards a neighbouring Ni)", "isotope": "139La", "quadrupole_coupling_size_MHz": 87.5, "highest_NQR_line_MHz": 18.7}, "Ni": {"Vzz_1e21_V_per_m2": 5.06, "asymmetry": 0.0, "isotope": "61Ni", "quadrupole_coupling_size_MHz": 19.8, "highest_NQR_line_MHz": 9.91}, "Si": {"Vzz_1e21_V_per_m2": 3.49, "asymmetry": 0.0}}}, "structure": {"cell": {"a": 4.014, "c": 10.015}, "sites": [["La", "2c", "1/3", "2/3", 0.25], ["Ni", "4f", "1/3", "2/3", 0.543], ["Si", "2a", 0, 0, 0]], "relaxed_in": "r²SCAN", "starting_structure": "a calculated one from the Open Quantum Materials Database"}, "ground_state": {"method": "r²SCAN", "program": "our DFT code", "energy_above_hull_meV_per_atom": 12, "magnetic_order": "none"}, "notes_on_the_results": {"notes": ["At Ni and Si, a coarser mesh of k-points may change the gradient by up to a quarter, or by 0.04 × 10²¹ V/m² where it is small.", "The remaining notes are on the crystal's structure and ground state.", "The crystal lies 12 meV per atom above another structure of this formula, a measured one (COD 7245810) in space group R-3m."]}, "run_times": {"this_property": ["Our DFT code, r²SCAN single point with electric field gradients (8 atoms, 3,200 k-points): 12 s on 16 vCPUs (AMD EPYC).", "Our DFT code, r²SCAN single point with electric field gradients (8 atoms, 1,792 k-points): 21 s on 4 vCPUs (AMD EPYC).", "Together these used 4.6 vCPU-minutes."]}}